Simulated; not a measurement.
{"molecule": "Al(OEt)2", "what": "The cross section and rate for the ionisation of diethoxoaluminium by electrons, with its polarisability, in the gas", "formula": "C4H10AlO2", "ligands": {"OEt": "ethoxo"}, "about": "Each species is calculated as one molecule in vacuum, in its lowest form found. Molecules are chosen to fill series, and some have never been made.", "series": ["The ions of M(OEt)2, in the gas", "The ions of Al(OEt)X, in the gas", "The ions of AlX2, in the gas", "The ions of AlH₂₋ₙ(OEt)ₙ, in the gas", "The ions of AlMe₂₋ₙ(OEt)ₙ, in the gas", "The ions of AlCl₂₋ₙ(OEt)ₙ, in the gas", "The ions of Al(OEt)ₙ, in the gas"], "method": {"structure": "The lowest form found of the neutral, a doublet, from starts that the learned potential OrbMol-v2 proposed. It was relaxed in ωB97X-D3(BJ), in PySCF.", "cross_section": "The binary-encounter-Bethe (BEB) model of Kim and Rudd (Phys. Rev. A 50, 3954), a formula with no fitted constant, on the binding and kinetic energies of Hartree–Fock orbitals from PySCF 2.15.1. Those are in def2-TZVP. The level with the largest share (96%) of the orbital that ωB97X-D3(BJ)'s ion lacks is moved to ωB97M-V's vertical ionisation energy, as is any that lies above that, and the others keep Hartree–Fock's energies, which are often too deep. The rates depend strongly on those levels, so they're rougher than the peak. It's the total over all the ions that a collision gives, but leaves out excitation followed by autoionisation. Orbitals of like energies are listed together. Atoms beyond Ne have that basis uncontracted, and SBKJC core potentials, after Huo and Kim (Chem. Phys. Lett. 319, 576). Ionisation from those cores is left out.", "on_G₀W₀'s_levels": "The same sum, on ωB97X-D3(BJ)'s orbitals in that basis, with their binding energies from PySCF's G₀W₀ (density-fitted, by analytic continuation), and with no level moved. Each estimates a band of the photoelectron spectrum, without spin–orbit coupling, though beyond about 20 eV a real band often breaks up into satellites. Levels that DFT puts deeper than 40 eV only keep DFT's energies, and are marked so. A level's make-up is Löwdin's, in the free atoms' orbitals. Each spin has levels of its own, which only roughly stand for the ion's multiplets.", "dipole_and_polarisability": "ωB97M-V without its VV10 term, in PySCF, with all electrons in x2c-TZVPPall and diffuse functions. The polarisability is the electronic part alone, from the dipole in small static fields."}, "checks_against_measurements": ["On 13 measured peak cross sections of main-group molecules (etchants, CO2 and halides of Si, Ga, Ge and Sn), BEB on Hartree–Fock's levels is off by a mean of 1.54 Å² (20.6%), and it misses the limits that were set beforehand (20% in values, 50% in their differences, and 85% of those with the right sign). Its mean signed error is -9.8%, and its largest is 3.71 Å². Its differences between related molecules are 38% off, and 10 of the 11 that are clearly not zero have the right sign. On those 13, BEB on G₀W₀'s levels is off by 22.7%, and misses the limits too. On 7 more (alcohols, oxides of nitrogen and C2H2), which are too few to judge, the two are off by 12.5% and 20.6%, or 16.1% and 19.5% with a rough value for SiMe4.", "The rates, and the cross sections away from the peak, aren't checked.", "On 240 measured photoelectron bands up to 20 eV, of 50 small closed-shell molecules with no metal (matched in order), G₀W₀ is off by a mean of 0.24 eV (1.6%) and at most 1.0 eV, which passes the limit of 3% that was set beforehand. On 58 measured first bands of closed shells, many with heavy atoms, G₀W₀ is off by a mean of 0.15 eV (1.3%) and at most 0.5 eV, which passes the limit of 3% that was set beforehand. Radicals' aren't checked.", "On 16 measured polarisabilities (of hydrides, halides, three metallocenes and OsO4), ωB97M-V is off by a mean of 0.31 Å³ (3.6%), which passes the limit of 6% that was set beforehand, as do its trends. It had no case like this one, so this counts as unchecked."], "vertical_ionisation_energy_eV": {"ωB97M-V": 7.82, "PBE0-D3(BJ)": 8.0, "r²SCAN-D4": 7.98, "B2GP-PLYP-D3(BJ)": 7.89, "CCSD(T)": 7.91}, "Hartree–Fock_orbitals_[binding_eV,kinetic_eV,electrons]": [[8.7, 17.2, 1, "moved to the ionisation energy"], [11.6, 52.1, 2], [12.0, 47.4, 5], [12.3, 42.4, 1], [14.2, 33.6, 6], [14.5, 32.7, 2], [15.7, 41.9, 3], [15.9, 39.7, 1], [17.0, 36.0, 4], [17.5, 31.9, 2], [18.1, 37.1, 2], [22.6, 38.8, 4], [27.2, 39.4, 4], [35.8, 69.0, 4], [306.0, 436.0, 8], [558.5, 794.4, 4]], "BEB_cross_section_Å²": {"8 eV": 0.0298, "10 eV": 0.376, "12 eV": 0.712, "15 eV": 2.03, "20 eV": 5.34, "30 eV": 10.6, "50 eV": 15.1, "70 eV": 16.2, "100 eV": 16.0, "200 eV": 12.9, "500 eV": 7.65, "1000 eV": 4.66}, "its_peak": {"eV": 78, "Å²": 16.3}, "BEB_rate_coefficient_for_Maxwellian_electrons_m³_per_s": {"kT = 2 eV": {"value": 5e-16, "with_the_methods'_highest_and_lowest_ionisation_energies": [4.5e-16, 5e-16]}, "kT = 3 eV": {"value": 3.3e-15, "with_the_methods'_highest_and_lowest_ionisation_energies": [3.2e-15, 3.3e-15]}, "kT = 5 eV": {"value": 2e-14, "with_the_methods'_highest_and_lowest_ionisation_energies": [2e-14, 2e-14]}, "kT = 10 eV": {"value": 1.1e-13, "with_the_methods'_highest_and_lowest_ionisation_energies": [1.1e-13, 1.1e-13]}}, "on_G₀W₀'s_levels": {"G₀W₀_levels_[binding_eV,kinetic_eV,electrons,make-up]": [[8.3, 20.8, 1, "47% Al 3s, 31% Al 3p"], [10.4, 55.7, 2, "72% O 2p"], [10.9, 50.7, 5, "59% O 2p"], [11.3, 45.6, 1, "47% O 2p, 24% H 1s"], [13.4, 33.7, 6, "47% C 2p, 34% H 1s"], [13.7, 31.5, 2, "50% C 2p, 34% H 1s"], [14.4, 40.6, 3, "56% C 2p, 30% O 2p"], [14.6, 38.4, 1, "53% C 2p, 28% O 2p"], [15.8, 35.6, 4, "48% C 2p, 26% O 2p"], [16.2, 30.8, 2, "53% C 2p, 22% H 1s"], [16.6, 36.9, 1, "38% C 2p, 36% O 2p"], [16.7, 37.2, 1, "37% O 2p, 37% C 2p"], [20.4, 40.2, 4, "32% C 2s, 30% H 1s"], [23.9, 41.0, 4, "51% C 2s, 26% H 1s"], [30.3, 68.9, 4, "64% O 2s"], [280.0, 435.6, 8, "99% C 1s", "DFT's"], [522.2, 793.8, 4, "100% O 1s", "DFT's"]], "BEB_cross_section_Å²": {"10 eV": 0.231, "12 eV": 0.874, "15 eV": 2.61, "20 eV": 6.58, "30 eV": 12.4, "50 eV": 17.2, "70 eV": 18.3, "100 eV": 17.9, "200 eV": 14.3, "500 eV": 8.45, "1000 eV": 5.13}, "its_peak": {"eV": 76, "Å²": 18.4}, "BEB_rate_coefficient_for_Maxwellian_electrons_m³_per_s": {"kT = 2 eV": 5e-16, "kT = 3 eV": 3.8e-15, "kT = 5 eV": 2.4e-14, "kT = 10 eV": 1.3e-13}, "agreement": "Its first level, at 8.29 eV, is 6% above ωB97M-V's vertical ionisation energy. Its peak is 13% above that on Hartree–Fock's levels, and its rate at kT = 3 eV is 15% above theirs."}, "in_ωB97M-V": {"dipole_moment_D": 1.22, "mean_polarisability_Å³": 13.9}, "atoms_in_ωB97X-D3(BJ)_Å": "Al 0.000 0.000 0.000; C 3.615 -1.168 0.005; C 2.804 -0.073 0.682; O 1.674 0.271 -0.092; H 3.020 -2.090 -0.091; H 3.922 -0.851 -1.004; H 4.521 -1.400 0.588; H 2.504 -0.398 1.696; H 3.425 0.832 0.808; C 0.188 0.410 -3.384; C -0.687 1.250 -2.465; O -0.981 0.579 -1.252; H 0.376 0.937 -4.334; H -0.302 -0.549 -3.613; H 1.161 0.204 -2.908; H -0.190 2.215 -2.252; H -1.645 1.482 -2.962", "run_times": ["ωB97X-D3(BJ) relaxations of a neutral species, with its vibrations, and its single points in four functionals and with spin–orbit coupling, and its ions at that structure, its Hartree–Fock orbitals and its dipole in small fields, in PySCF (17 atoms): 830 s on 8 vCPUs (AMD EPYC).", "ωB97X-D3(BJ) single points of a neutral and its cation, with the neutral's Hartree–Fock orbitals and G0W0 levels, in PySCF (17 atoms): 116 s on 8 vCPUs (AMD EPYC)."]}